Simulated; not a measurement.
{"formula": "KBaPuO4", "space_group": "I4mm", "property": "magnetic ground state among collinear orders", "method": {"name": "r²SCAN+U (U = 1 eV on Pu)", "program": "dft", "known_error": "Our tests don't give its error for the magnetic order of a compound of Np or Pu, and it can choose the wrong order, or give one to a crystal that really has none."}, "notes": ["The moments are spins alone, and a site's is that within a sphere whose radius is about 0.4 of its atom's shortest bond.", "A label such as O1 counts that element's sites, in the structure's order.", "The values with spin–orbit coupling rest on a further run, with no atom moved and the spins started along c. All the others leave it out. A small change in an actinide's spin doesn't show that the coupling matters little.", "The moments on plutonium are the spins alone, without the orbital moment, which opposes the spin and is usually as large or larger. The real moments on plutonium, and their order, may be quite different, or they may vanish.", "With spin–orbit coupling a gap in r²SCAN+U is usually too narrow, so it needn't be nearer the real one than the gap without."], "caution": "Some of these results are doubtful; see the notes after them.", "values": {"magnetic_order": "antiferromagnetic", "kind_of_order_is_decided_in_this_method": true, "net_moment_μB_per_formula_unit": 0.0, "site_moments_μB": {"Pu": [2.68, -2.68], "O1": [0.08, -0.08], "O2": [0.08, -0.08]}, "with_spin_orbit": {"sizes_of_spin_moments_μB": {"Pu": 2.5}}, "without_it_on_the_same_k_points": {"sizes_of_spin_moments_μB": {"Pu": 2.69}}, "list_of_orders": [{"order": "the ground state's order (spins opposed in all of the Pu–Pu pairs at 4.37 Å and half at 7.28 Å)", "energy_meV_per_magnetic_atom": -12.5}, {"order": "spins opposed in half of the Pu–Pu pairs at 4.37 Å and half at 7.28 Å", "energy_meV_per_magnetic_atom": -6.8}, {"order": "spins opposed in none of the Pu–Pu pairs at 4.37 Å and all at 7.28 Å", "energy_meV_per_magnetic_atom": -1.5}, {"order": "parallel spins", "energy_meV_per_magnetic_atom": 0}]}, "structure": {"cell": {"a": 4.368, "c": 13.186}, "sites": [["K", "2a", 0, 0, 0], ["Ba", "2a", 0, 0, 0.2945], ["Pu", "2a", 0, 0, 0.6433], ["O", "2a", 0, 0, 0.4903], ["O", "2a", 0, 0, 0.7988], ["O", "4b", 0, 0.5, 0.1542]], "relaxed_in": "r²SCAN+U (U = 1 eV on Pu)", "starting_structure": "a calculated one from the Alexandria database"}, "ground_state": {"method": "r²SCAN+U", "program": "dft", "energy_above_hull_meV_per_atom": 0}, "notes_on_the_results": {"notes": ["By their coarse meshes of k-points, the list's energies can be several meV off.", "Spins are opposed in all of the Pu–Pu pairs at 4.37 Å and in none at 6.18 Å. The spins form alternating (110) layers, 3.1 Å apart. The pairs that O bridges at over 140° are Pu–O–Pu at 4.37 Å (173°), all opposed.", "This is the lowest state found from five collinear starts. The list's distances and energies, per Pu, are from rougher runs with fewer k-points, on the structure relaxed from parallel spins. With the two compared states relaxed and with the full k-points, this state lies 11.4 meV per Pu below parallel spins. The list leaves out the state without moments, which lies at +1833.", "The electrons with a U may settle in several states, and this is the lowest that a search found in this cell. The orbitals with a U have less symmetry than the starting structure, and the atoms were free to follow. A run that starts from free atoms' orbitals, with high parallel spins, ends instead in a metal. That lies 49 meV per atom above the lowest state that a search of the orbitals finds, with both on a starting guess that a learned potential had relaxed and DFT hadn't."]}}